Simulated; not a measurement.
{"formula": "Cd2Sb2O7", "space_group": "Fd-3m", "property": "spin–orbit splittings at the band edges", "method": {"name": "r²SCAN with spin–orbit coupling", "program": "dft", "known_error": "In our tests on 11 semiconductors with no atom heavier than tellurium, r²SCAN's split-off energies were typically 5% under the measured ones (in Carrier and Wei, arXiv:cond-mat/0403409), while its gaps are usually too narrow, and its spin splittings have had only one test against measurement (Sakano et al., arXiv:1205.3005)."}, "notes": ["The bands, and so the gap, were made self-consistent with spin–orbit coupling, with no atom moved.", "The crystal has an inversion, which with time reversal keeps every level twofold, so no band's spins are split.", "The remaining notes are on the crystal's structure and ground state.", "The gap of an oxide of Zn, Cd, In or tetravalent Sn in r²SCAN is often half the real one."], "values": {"r²SCAN_gap_without_the_coupling_eV": 1.32, "r²SCAN_gap_with_the_coupling_eV": 1.31, "valence_top_at": "L", "conduction_bottom_at": "Γ", "valence_spin_splitting_meV": 0, "valence_spin_splitting_coefficient_α_eV_Å": 0, "conduction_spin_splitting_meV": 0, "conduction_spin_splitting_coefficient_α_eV_Å": 0}, "structure": {"origin_choice": 2, "cell": {"a": 10.299}, "sites": [["Cd", "16c", 0, 0, 0], ["Sb", "16d", 0.5, 0.5, 0.5], ["O", "8a", 0.125, 0.125, 0.125], ["O", "48f", 0.4271, 0.125, 0.125]], "relaxed_in": "r²SCAN", "starting_structure": "a calculated one from the Materials Project"}, "ground_state": {"method": "r²SCAN", "program": "dft", "energy_above_hull_meV_per_atom": 0, "magnetic_order": "none"}, "notes_on_the_results": {"notes": ["Without the coupling, neither edge is a threefold level that lies clear of the other bands, so no split-off energy is given."]}, "run_times": {"this_property": ["r²SCAN+SOC single point with band energies (22 atoms, 4×4×4 k-mesh, with a search for the band edges over many further k-points): 15 s on 16 vCPUs (AMD EPYC)."]}}